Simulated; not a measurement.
{"formula": "Y8Se", "space_group": "P-62m", "property": "magnetic ordering temperature, exchange couplings and magnons", "method": {"name": "r²SCAN linear response, with a classical Monte Carlo", "program": "The DFT code and UppASD 6.0.2"}, "notes": ["The spins are turned slightly, with all the electrons free to relax, and the energy is mapped on E = −Σ J e·e over pairs of unit vectors, so a positive J favours parallel spins.", "The response is on a k-mesh of 196 points, with 192 empty bands and a smearing of 0.1 eV.", "The Curie–Weiss temperature is much rougher than an ordering temperature, and can have the wrong sign where couplings compete.", "A coupling's neighbours are the number of such pairs that an atom of its first site has, on average.", "An element's sites are numbered as they come in the structure."], "caution": "Some of these results are doubtful; see the notes after them.", "structure": {"cell": {"a": 9.191, "c": 3.809}, "sites": [["Y", "2c", "1/3", "2/3", 0], ["Y", "3f", 0.2527, 0, 0], ["Y", "3g", 0.6026, 0, 0.5], ["Se", "1b", 0, 0, 0.5]], "relaxed_in": "r²SCAN", "starting_structure": "a calculated one from the Open Quantum Materials Database"}, "values": {"curie_temperature_K": 115, "mean_field_temperature_K": 145, "curie_weiss_temperature_K": -57, "model_keeps_the_order": true, "magnon_bandwidth_meV": 168, "mean_spins_with_what_they_induce_μB": {"Y1": 0.55}, "chief_couplings": [{"pair": "Y1–Y1", "distance_Å": 3.81, "neighbours": 2, "spins": "parallel", "J_meV": 3.79}, {"pair": "Y1–Y1", "distance_Å": 5.31, "neighbours": 3, "spins": "opposed", "J_meV": -3.88}, {"pair": "Y1–Y1", "distance_Å": 6.53, "neighbours": 6, "spins": "opposed", "J_meV": {"from": -2.72, "to": -1.74}}, {"pair": "Y1–Y1", "distance_Å": 7.62, "neighbours": 2, "spins": "parallel", "J_meV": 1.74}, {"pair": "Y1–Y1", "distance_Å": 9.19, "neighbours": 6, "spins": "parallel", "J_meV": {"from": -0.07, "to": 0.46}}, {"pair": "Y1–Y1", "distance_Å": 9.95, "neighbours": 12, "spins": "parallel", "J_meV": {"from": -0.21, "to": -0.1}}, {"pair": "Y1–Y1", "distance_Å": 12.6, "neighbours": 5, "spins": "opposed", "J_meV": -0.39}, {"pair": "Y1–Y1", "distance_Å": 12.6, "neighbours": 1, "spins": "opposed", "J_meV": -0.17}]}, "ground_state": {"method": "r²SCAN", "program": "dft", "energy_above_hull_meV_per_atom": 43, "magnetic_order": "ferrimagnetic"}, "notes_on_the_results": {"notes": ["No d or f shell in it has a moment of over 0.25 μB, so the model takes the atoms with the largest moments for its spins. Such moments needn't act as rigid spins, so its temperatures may be far off.", "In this calculation it is a metal.", "All of one atom's couplings add up to: Y1 +37.4 meV. In such a sum each counts as positive where it favours this order. The model fades them out between 7 and 14 Å, and each sum is of the faded ones, though the chief couplings are given whole. Pairs that the crystal's symmetry relates have different couplings in this order, which no Heisenberg model on a rigid lattice would give. One cause may be that the order strains the cell, so that the pairs' lengths differ from those listed by up to 0.04 Å. The couplings are therefore averaged for all but the magnons, and then add up to: Y1 +37.4 meV. In the model, parallel spins lie 26 meV per spin above this order, with the structure held.", "In the model this order is stable against every small turn, so no spiral, canting or other order lies lower.", "Moments this small change their size as they turn, which the model leaves out, so the temperatures may be wrong by a factor of two or more.", "The magnons are from linear spin-wave theory without anisotropy, and long waves travel at 69 km/s in the fastest direction and 55 in the slowest. The higher magnons would be broadened by the electrons' spin flips. The model holds these small moments at a fixed size, so its magnons may be far off.", "The remaining notes are on the crystal's structure and ground state.", "DFT often gives a metal weak moments that the real one lacks, so this one's may not be real.", "In its magnetic order, a distortion shifts atoms by up to 0.02 Å, which is averaged out in the structure that is given."]}, "run_times": {"this_property": ["r²SCAN single point (18 atoms, 36 k-points, spin-polarised, light settings): 45 s on 16 vCPUs (AMD EPYC).", "r²SCAN single point with exchange couplings (18 atoms, 196 k-points, spin-polarised): 80 min on 32 vCPUs (AMD EPYC).", "UppASD, classical Heisenberg Monte Carlo temperature scan with the model's ground state and spin waves (4 spins and 146 couplings per cell, supercells of some thousands of spins): 30 s on 16 vCPUs (AMD EPYC).", "Together these used 43 vCPU-hours."]}}